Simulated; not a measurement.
{"formula": "FrAtBr2", "space_group": "R-3m", "property": "refractive index and optical absorption", "method": {"name": "r²SCAN+rVV10 by independent particles, moved to HSE06's gap, without excitons, local fields, phonons or spin–orbit coupling", "program": "dft", "known_error": "In our tests on 54 crystals with direct gaps over 1.2 eV, it missed the refractive index measured below the gap by 3% on average, while Abbe numbers were about a quarter too high, and absorption near the edge was often only half the measured."}, "notes": ["If p, d or f levels of At form a band edge, spin–orbit coupling mixes them, which can brighten a weak or forbidden transition, though not one that parity forbids.", "The onsets share the error of HSE06's gap. We have no test against measurement on compounds of Po or At, and in our tests on 56 of Tl, Pb or Bi, HSE06 without spin–orbit coupling missed the measured gap by 0.5 eV on average, and was usually too wide.", "Coordinates of k are in the reciprocal axes of the conventional cell.", "The remaining notes are on the crystal's structure and ground state.", "Nearly all the compounds of At and Fr from which the hull is built are copies of like elements' compounds, so a missing competing phase is likelier than usual.", "Spin–orbit coupling, left out unless a result names it, is strong in At. In our r²SCAN tests it raised four astatides' formation energies by 0.2 eV per At atom, lowered KAtF₄'s by as much, and narrowed the astatides' gaps by up to 0.9 eV.", "The gap of a halide in r²SCAN+rVV10 is typically 25 to 35% too narrow, by our tests.", "With spin–orbit coupling a gap in r²SCAN+rVV10 is usually too narrow, so it needn't be nearer the real one than the gap without."], "caution": "Some of these results are doubtful; see the notes after them.", "values": {"refractive_index_at_long_wavelengths": 2.02, "electronic_permittivity": 4.2, "refractive_index_at_589_nm": 2.12, "refractive_index_at_589_nm_by_polarisation": {"across c": 1.83, "along c": 2.69}, "birefringence_at_long_wavelengths": 0.697, "birefringence_at_589_nm": 0.863, "abbe_number": 13, "onset_of_direct_absorption_at_1_per_μm_eV": 3.02, "onset_above_band_gap_eV": 0.43, "onset_of_direct_absorption_at_10_per_μm_eV": 4.48, "direct_absorption_at_589_nm_per_μm": 0, "efficiency_of_an_ideal_solar_cell_0.5_μm_thick_by_direct_absorption_percent": 3.6}, "structure": {"cell": {"a": 6.559, "c": 13.097}, "sites": [["Fr", "3a", 0, 0, 0], ["At", "3b", 0, 0, 0.5], ["Br", "6c", 0, 0, 0.2877]], "relaxed_in": "r²SCAN+rVV10", "starting_structure": "a guess, made by putting other elements into another crystal's structure, with its cell estimated from like compounds, by learned potentials and a fit to DFT's volumes"}, "ground_state": {"method": "r²SCAN+rVV10", "program": "dft", "energy_above_hull_meV_per_atom": 0, "magnetic_order": "none"}, "notes_on_the_results": {"notes": ["Every transition is moved up by 0.71 eV, which makes the least direct gap 3.01 eV, as in HSE06. The band gap in HSE06 is 2.59 eV, and without phonons nothing is absorbed between the two.", "The transition across r²SCAN+rVV10's least direct gap, at a point near k = (0, 0.57, 0.71), is weak: its Kane energy 2|p|²/m is 0.02 eV, as a mean over polarisations (0.03 across c and 0.00 along c). The first transition at that point whose mean Kane energy is 1 eV or more lies 1.61 eV higher.", "The polarisations' onsets lie close together: their spread, from where one reaches 1 per μm to where all do, is 0.01 eV.", "Up to 10 eV, the mean ε₂, smoothed by 0.1 eV, has peaks of 1.1 at 3.2 eV, 16 at 4.8 eV, 3.5 at 7.5 eV and 4.8 at 8.6 eV.", "The mean indices, the absorption, its onsets and the efficiency are from n and k averaged over the three principal polarisations, whose permittivities are the eigenvalues of the complex tensor. The electronic permittivity is the mean of those eigenvalues in the static limit, and so needn't be the mean index squared.", "Sunlight (AM1.5G) offers 5.1 mA/cm² above the band gap of 2.59 eV, of which a film 500 nm thick on a mirror, with no reflection at its front, absorbs 1.7 by direct transitions. With only the radiative loss of a perfect absorber with that gap, a film's efficiency would be 3.6%. With so indirect a gap a real film also absorbs with a phonon's help, as silicon does, and could be far more efficient.", "At photon energies where a polarisation has a negative ε₁ and an ε₂ under 0.05, it reflects light and hardly absorbs it, so its k counts as zero in the absorption, the onsets and the efficiency.", "Spin–orbit coupling, which is left out, narrows the least direct gap by 0.44 eV, and may move the onsets by as much. The Abbe number would be lower, with the edge so near to blue light. A solar cell's efficiency could be far from this one."]}, "run_times": {"this_property": ["HSE06 single point with band energies (4 atoms, 4×4×4 k-mesh, bands at 3 k-points): 23 s on 16 vCPUs (Intel Xeon).", "r²SCAN+rVV10 single point with independent-particle optics, 2 runs (4 atoms, 5×5×5 k-mesh): 19 s (1 k-point for the optics, 10 empty bands) and 1.9 min (28 empty bands, k·p interpolation between the k-points) on 4 vCPUs (Intel Xeon).", "Together these used 15 vCPU-minutes."]}}